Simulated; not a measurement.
{"formula": "ScTc2", "space_group": "P6_3/mmc", "property": "Bader charges", "method": {"name": "r²SCAN, with Bader's analysis of the density", "program": "our DFT code", "known_error": "In our tests on over 100 crystals, our DFT code's and VASP's mean charges of an element differed by 0.01 e in the median, and by about 0.3 e at most, in perchlorates, where our DFT code's match a calculation with all the electrons."}, "notes": ["A Bader charge is not an oxidation state: in a salt it's usually smaller, and in an alloy it also counts how the atoms share the space.", "Our own script averages the atoms' charges, and gives any maximum of the density on a bond between two like atoms of a non-metal or metalloid to those atoms.", "Electrons between the atoms, as in an electride, count as an atom's unless the density has a maximum there."], "values": {"mean_charges_e": {"Sc": 1.56, "Tc": -0.78}, "mean_basin_volumes_Å3": {"Sc": 10.8, "Tc": 19.8}}, "structure": {"cell": {"a": 5.209, "c": 8.564}, "sites": [["Sc", "4f", "1/3", "2/3", 0.0626], ["Tc", "2a", 0, 0, 0], ["Tc", "6h", 0.8277, 0.6554, 0.25]], "relaxed_in": "r²SCAN", "starting_structure": "a calculated one from the Materials Project"}, "ground_state": {"method": "r²SCAN", "program": "our DFT code", "energy_above_hull_meV_per_atom": 0, "magnetic_order": "none"}, "run_times": {"this_property": ["Our DFT code, r²SCAN single point with Bader charges (12 atoms, 600 k-points): 32 s on 4 vCPUs (AMD EPYC)."]}}